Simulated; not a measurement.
{"formula": "Ti9Te16", "space_group": "P2/m", "property": "electric field gradients and quadrupole couplings", "method": {"name": "r²SCAN+rVV10", "program": "dft", "known_error": "In our tests on 74 crystals, none a known magnet or with a U, 83 quadrupole couplings lay typically 10% from the measured ones, but small ones can be far off, and in four salts with nearly degenerate d orbitals Fe's Mössbauer splittings were mostly 1.6 to 3 times too large."}, "notes": ["The gradients are for atoms at rest. Vzz is the tensor's principal value of largest size. A coupling is the size of eQVzz/h, for the isotope's tabulated quadrupole moment Q (Stone, IAEA, INDC(NDS)-0833, 2021). A site's number counts its element's sites in the structure's order.", "Spin–orbit coupling is left out, which can move the gradients at and beside Te. In our tests it moved some heavy elements' by next to nothing, and Bi's in Bi₂Se₃ by over half.", "The gradients are those of the magnetic state, whose order, uneven filling of the orbitals or slight distortion can give a site a gradient or an asymmetry that the structure's symmetry forbids. Where it makes a site's atoms differ, the largest is given. An NQR line leaves out the hyperfine field of that order, which would split it."], "caution": "The crystal's structure or ground state is in some doubt; see the notes after the results.", "structure": {"cell": {"a": 9.243, "b": 7.682, "c": 9.298, "beta": 91.2}, "sites": [["Ti", "1a", 0, 0, 0], ["Ti", "2j", 0.5, 0.2625, 0], ["Ti", "2k", 0, 0.2446, 0.5], ["Ti", "2m", 0.2412, 0, 0.241], ["Ti", "2n", 0.2577, 0.5, 0.2434], ["Te", "2m", 0.2147, 0, 0.5407], ["Te", "2m", 0.2933, 0, 0.9457], ["Te", "2n", 0.2117, 0.5, 0.5357], ["Te", "2n", 0.2848, 0.5, 0.9488], ["Te", "4o", 0.031, 0.257, 0.2045], ["Te", "4o", 0.459, 0.2476, 0.2939]], "relaxed_in": "r²SCAN+rVV10", "starting_structure": "a guess, made by putting other elements into another crystal's structure, and relaxing or resizing it with learned potentials"}, "values": {"sites": {"Ti1": {"Vzz_1e21_V_per_m2": -3.84, "asymmetry": 0.02, "Vzz_axis": "at 55° to its shortest bond (to Te)", "isotope": "49Ti", "quadrupole_coupling_size_MHz": 22.9, "highest_NQR_line_MHz": 4.92}, "Ti2": {"Vzz_1e21_V_per_m2": -2.57, "asymmetry": 0.25, "Vzz_axis": "at 54° to its shortest bond (to Te)", "isotope": "49Ti", "quadrupole_coupling_size_MHz": 15.4, "highest_NQR_line_MHz": 3.27}, "Ti3": {"Vzz_1e21_V_per_m2": -2.71, "asymmetry": 0.54, "Vzz_axis": "at 46° to its shortest bond (to Te)", "isotope": "49Ti", "quadrupole_coupling_size_MHz": 16.2, "highest_NQR_line_MHz": 3.36}, "Ti4": {"Vzz_1e21_V_per_m2": -4.47, "asymmetry": 0.02, "Vzz_axis": "at 56° to its shortest bond (to Te)", "isotope": "49Ti", "quadrupole_coupling_size_MHz": 26.7, "highest_NQR_line_MHz": 5.72}, "Ti5": {"Vzz_1e21_V_per_m2": -2.68, "asymmetry": 0.2, "Vzz_axis": "at 61° to its shortest bond (to Te)", "isotope": "49Ti", "quadrupole_coupling_size_MHz": 16.0, "highest_NQR_line_MHz": 3.42}, "Te1": {"Vzz_1e21_V_per_m2": -6.62, "asymmetry": 0.33}, "Te2": {"Vzz_1e21_V_per_m2": 3.06, "asymmetry": 0.6}, "Te3": {"Vzz_1e21_V_per_m2": -5.08, "asymmetry": 0.11}, "Te4": {"Vzz_1e21_V_per_m2": -4.62, "asymmetry": 0.42}, "Te5": {"Vzz_1e21_V_per_m2": 2.37, "asymmetry": 0.55}, "Te6": {"Vzz_1e21_V_per_m2": -6.54, "asymmetry": 0.3}}}, "ground_state": {"method": "r²SCAN+rVV10", "program": "dft", "energy_above_hull_meV_per_atom": 6, "magnetic_order": "ferromagnetic", "kind_of_order_is_decided_in_this_method": false}, "notes_on_the_results": {"notes": ["At Te1, Te2, Te3, Te4, Te5 and Te6, a coarser mesh of k-points may change the gradient by up to a quarter, or by 0.04 × 10²¹ V/m² where it is small.", "The remaining notes are on the crystal's structure and ground state.", "The magnetic order is undecided, since the lowest states are too close to rank with confidence. DFT often gives a metal weak moments that the real one lacks, so this one's may not be real."]}, "run_times": {"this_property": ["r²SCAN+rVV10 single point with electric field gradients, 2 runs (25 atoms, spin-polarised): 4.1 min (90 k-points) and 5.1 min (160 k-points) on 16 vCPUs (AMD EPYC)."]}}